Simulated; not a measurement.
{"formula": "BaCuCrSe3", "space_group": "P2_1/m", "property": "band gap", "method": {"name": "HSE06, without phonons or spin–orbit coupling", "program": "dft", "known_error": "In our tests on 44 magnetic insulators of 3d metals, HSE06 missed the measured gap, mostly an edge of absorption, by 0.7 eV on average, and was usually too wide."}, "notes": ["Whether the gap is direct is judged in the zone of the magnetic cell, which is twice as large as the crystal's primitive cell and folds its bands.", "HSE06 can open a false gap in a magnetic chalcogenide, pnictide or intermetallic compound of V, Cr, Fe, Co or Ni that is really a metal, or make a real gap far too wide: in one of our tests three times the measured one.", "The remaining notes are on the crystal's structure and ground state.", "r²SCAN can choose the wrong magnetic order, or give one to a crystal that really has none."], "structure": {"cell": {"a": 8.128, "b": 3.98, "c": 9.095, "beta": 107.73}, "sites": [["Ba", "2e", 0.2109, 0.25, 0.2603], ["Cu", "2e", 0.0742, 0.25, 0.5864], ["Cr", "2e", 0.6707, 0.25, 0.149], ["Se", "2e", 0.1244, 0.25, 0.866], ["Se", "2e", 0.5369, 0.25, 0.858], ["Se", "2e", 0.7575, 0.25, 0.4471]], "relaxed_in": "r²SCAN", "starting_structure": "a calculated one from the Alexandria database"}, "values": {"band_gap_eV": 1.07, "gap_type": "direct", "least_direct_gap_eV": 1.07}, "ground_state": {"method": "r²SCAN", "program": "dft", "energy_above_hull_meV_per_atom": 17, "band_gap_eV": 0.47, "magnetic_order": "antiferromagnetic"}, "run_times": {"this_property": ["HSE06 single point with band energies (24 atoms, 18 k-points, bands at 7 k-points, spin-polarised): 1.9 min on 32 vCPUs (AMD EPYC)."]}}